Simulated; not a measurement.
{"formula": "MgAl2Se4", "space_group": "I-42m", "property": "Pockels effect", "method": {"name": "r²SCAN perturbation theory for χ⁽²⁾, the Raman tensors and the Born charges, and r²SCAN+rVV10 finite displacements for the vibrations at Γ, in a clamped cell at 0 K and at low optical frequency", "program": "The DFT code for χ⁽²⁾, the Raman tensors and the refractive indices for the vibrations, the Born charges and the clamped permittivity for the crystal's structure, with our own scripts for combining those by Veithen, Gonze and Ghosez's formula", "known_error": "In our tests on ten bulk crystals with gaps over 1.5 eV in r²SCAN, a main entry was typically 16% from the measured one and 0.6 to 1.3 times it, but three or four times off against films of AlN and GaN, and other entries were rougher."}, "notes": ["r is in Voigt's notation, with x, y and z along a, b and c. Symmetry gives the entries that aren't listed, and all change sign in the inverted crystal.", "Each largest value is over all polarisations of the light and directions of the field. The field's sense, which isn't given, is the one that makes r positive, and its parts' signs follow that.", "A field E changes the refractive index n by −n³rE/2.", "A direction in square brackets is a lattice vector's.", "The remaining notes are on the crystal's structure and ground state.", "The gap in r²SCAN+rVV10 is typically 20 to 30% too narrow, by our tests."], "caution": "The crystal's structure or ground state is in some doubt; see the notes after the results.", "values": {"largest_r_pm_per_V": 0.89, "largest_n3r_pm_per_V": 10.1, "largest_n3r_over_the_permittivity_along_the_field_pm_per_V": 1.39, "of_the_largest_r": {"light_polarised": "at θ = 57° from z and φ = 45° from x", "field": "at θ = 50° from z and φ = 45° from x", "electrons_part_pm_per_V": 1.11, "ions_part_pm_per_V": -0.22, "clamped_permittivity_along_the_field": 7.38, "vibrations_that_give_most": [{"frequency_cm-1": 315, "part_pm_per_V": -0.35, "kinetic_energy": "73% on Al and 24% on Se"}, {"frequency_cm-1": 93, "part_pm_per_V": 0.19, "kinetic_energy": "82% on Se and 11% on Al"}, {"frequency_cm-1": 129, "part_pm_per_V": 0.18, "kinetic_energy": "86% on Se and 14% on Mg"}]}, "of_the_largest_n3r_over_the_permittivity": {"light_polarised": "at θ = 67° from z and φ = 45° from x", "field": "along [111]", "refractive_index": 2.254, "r_pm_per_V": 0.87, "electrons_part_pm_per_V": 1.05, "ions_part_pm_per_V": -0.18, "clamped_permittivity_along_the_field": 7.17, "vibrations_that_give_most": [{"frequency_cm-1": 129, "part_pm_per_V": 0.28, "kinetic_energy": "86% on Se and 14% on Mg"}, {"frequency_cm-1": 288, "part_pm_per_V": -0.23, "kinetic_energy": "76% on Mg and 23% on Se"}]}, "r_pm_per_V": {"r63": 0.81, "r41": 0.74}, "electrons_parts_pm_per_V": {"r63": 0.93, "r41": 0.99}, "ions_parts_pm_per_V": {"r63": -0.11, "r41": -0.25}, "refractive_indices_for_light_polarised": {"across c": 2.267, "along c": 2.192}}, "structure": {"cell": {"a": 5.442, "c": 11.75}, "sites": [["Mg", "2a", 0, 0, 0], ["Al", "4d", 0, 0.5, 0.25], ["Se", "8i", 0.231, 0.231, 0.3725]], "relaxed_in": "r²SCAN+rVV10", "starting_structure": "a calculated one from the Alexandria database"}, "ground_state": {"method": "r²SCAN+rVV10", "program": "dft", "energy_above_hull_meV_per_atom": 18, "magnetic_order": "none"}, "notes_on_the_results": {"notes": ["The electrons' response keeps r²SCAN's own gap, which is about 2.8 eV on its k-mesh, though a mesh can miss the band edges. The cell is clamped, as above its acoustic resonances, so the part that a piezoelectric strain adds is left out.", "The product n³r is largest for about the same light and field as r.", "The structure was relaxed with older ones. The vibrations and the Born charges have the older ones too.", "The remaining notes are on the crystal's structure and ground state.", "The crystal lies 18 meV per atom above another structure of this formula, one built by analogy with a form of ZnAl₂Se₄, in space group I-4."]}, "run_times": {"this_property": ["r²SCAN+rVV10 finite-difference Γ-point phonons with their ground state (7 atoms, 75 k-points): 38 s on 16 vCPUs (Intel Xeon).", "r²SCAN DFPT permittivity and Born charges with their ground state (7 atoms, 75 k-points, further k-points of its own for the field's response): 17 s on 4 vCPUs (AMD EPYC).", "r²SCAN DFPT Raman tensors and χ⁽²⁾ with their ground state (7 atoms, 5×5×5 k-mesh, further k-points of its own for the field's response): 2.5 min on 16 vCPUs (Intel Xeon).", "Together these used 50 vCPU-minutes."]}}